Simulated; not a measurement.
{"formula": "LaTaSe3", "space_group": "C2/m", "property": "relaxed structure and formation energy", "method": {"name": "r²SCAN", "program": "dft", "known_error": "On compounds other than oxides and halides in our tests, it missed measured formation enthalpies by 0.06 eV per atom and volumes by 1.6% on average. Its competing phases and elements may have used any of our builds. Put on one zero, their energies agreed within 0.13 meV per atom in nine of ten, but about one magnetic run in fifty ended in another state."}, "notes": ["A learned potential took the relaxation's first steps, and DFT finished it. No distortion of lower symmetry was looked for, except any that an order of spins or orbitals brings, so the crystal may be unstable against one.", "The values with spin–orbit coupling rest on a further run, with no atom moved. All the others leave it out.", "The hull is built from a list of measured and predicted phases of these elements, in the same method. Most of those were relaxed by a learned potential and then loosely by DFT, which in a few left the potential's cell as it was.", "In our tests the cohesive energies of 22 transition metals missed by 0.4 eV per atom on average, and a compound carries its elements' errors in proportion.", "The states at the Fermi level are averaged over about 0.1 eV.", "A label such as Se1 counts that element's sites, in the structure's order.", "Our list of phases has no other structure of this formula, so none was compared."], "values": {"formation_energy_eV_per_atom": -1.521, "energy_above_hull_meV_per_atom": 88, "cohesive_energy_eV_per_atom": 5.42, "band_gap_eV": 0.0, "states_at_fermi_level_per_eV_per_atom": 0.34, "unenhanced_sommerfeld_coefficient_mJ_per_K2_per_mol_of_atoms": 0.79, "density_g_per_cm3": 7.57, "volume_Å3_per_atom": 24.42, "magnetic_order": "none", "formation_energy_with_spin_orbit_eV_per_atom": -1.519, "band_gap_with_spin_orbit_eV": 0.0, "states_at_fermi_level_with_spin_orbit_per_eV_per_atom": 0.33, "dimensions_of_bonding": 3, "is_polar": false, "nearest_neighbours_Å": {"Ta–Se": 2.6, "La–Se": 3.03}, "neighbours": {"La": "8 Se at 3.03 to 3.19 Å and 3 La (1 at 3.68 and 2 at 3.82 Å)", "Ta": "6 Se at 2.60 to 2.79 Å and 2 Ta at 2.99 Å [TaSe₆ octahedron, angles 78 to 110°]", "Se1": "3 Ta (2 at 2.60 and 1 at 2.61 Å) and 1 La at 3.19 Å", "Se2": "2 Ta at 2.71 Å (90° apart) and 3 La (2 at 3.03 and 1 at 3.12 Å)", "Se3": "1 Ta at 2.79 Å and 4 La (2 at 3.10 and 2 at 3.15 Å)"}, "shortest_distances_of_other_pairs_Å": {"La–Ta": 3.84}, "lowest_mixture_of_other_formulas": [{"formula": "La2Se3", "space_group": "Pnma", "share_of_atoms": 0.5, "formation_energy_eV_per_atom": -2.348, "structure_is_by_analogy": true}, {"formula": "Ta3Se4", "space_group": "P6_3/m", "share_of_atoms": 0.263, "formation_energy_eV_per_atom": -0.84, "structure_is_by_analogy": true}, {"formula": "Ta7Se12", "space_group": "C2/m", "share_of_atoms": 0.237, "formation_energy_eV_per_atom": -0.907, "structure_is_by_analogy": true}], "energy_above_that_mixture_meV_per_atom": 88}, "structure": {"cell": {"a": 15.09, "b": 3.819, "c": 8.493, "beta": 93.66}, "sites": [["La", "4i", 0.1031, 0, 0.396], ["Ta", "4i", 0.2933, 0, 0.1167], ["Se", "4i", 0.1252, 0, 0.0245], ["Se", "4i", 0.2484, 0, 0.6747], ["Se", "4i", 0.4437, 0, 0.3266]], "relaxed_in": "r²SCAN", "before_relaxation": {"source": "a calculated one from the Alexandria database", "space_group": "C2/m", "cell": {"a": 15.179, "b": 3.786, "c": 8.552, "beta": 94.08}, "sites": [["La", "4i", 0.1028, 0, 0.3933], ["Ta", "4i", 0.2924, 0, 0.1223], ["Se", "4i", 0.1253, 0, 0.025], ["Se", "4i", 0.2485, 0, 0.6704], ["Se", "4i", 0.4421, 0, 0.3292]]}}, "notes_on_the_results": {"notes": ["Through its 8 Se, La shares faces with 3 La and 1 Ta, edges with 4 La and 2 Ta, and corners with 6 Ta. Through its 6 Se, Ta shares a face with 1 La, edges with 2 La and 4 Ta, and corners with 6 La.", "The formation energy is relative to double hcp La, bcc Ta and trigonal Se.", "No lower state came from starting with parallel or opposed spins. The first, coarse run had moments, which died in the relaxation."]}, "run_times": {"relaxation_and_ground_state": ["The learned potential PET-MAD, first guess at the structure, which DFT may not use (10 atoms): 10 s on 4 vCPUs (Intel Xeon).", "r²SCAN single point, 4 runs (10 atoms): from 14 s (144 k-points, light settings) to 27 s (160 k-points, light settings) on 4 vCPUs, summing to 92 s.", "r²SCAN single point, 9 runs: from 9 s (10 atoms, 144 k-points, spin-polarised, light settings) to 19 s (20 atoms, 72 k-points, spin-polarised, light settings) on 16 vCPUs, summing to 2.1 min.", "r²SCAN relaxation, 3 runs (10 atoms): from 13 s (400 k-points, 5 steps) to 46 s (200 k-points, spin-polarised, 6 steps) on 16 vCPUs (AMD EPYC), summing to 91 s.", "r²SCAN single point with band energies (10 atoms, 200 k-points, bands at 239 k-points): 16 s on 16 vCPUs (AMD EPYC).", "r²SCAN single point with density of states (10 atoms, 80 k-points, 640-point k-mesh for the density of states): 10 s on 16 vCPUs (AMD EPYC).", "r²SCAN+SOC single point with density of states (10 atoms, 80 k-points, 640-point k-mesh for the density of states): 47 s on 16 vCPUs (Intel Xeon).", "Together these used 84 vCPU-minutes."]}}